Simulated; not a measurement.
{"formula": "Pd2Au3Ga2", "space_group": "C2/m", "property": "optical response and colour of a metal", "method": {"name": "r²SCAN", "program": "dft", "known_error": "In our tests on 21 metals, its reflectance near 633 nm missed the measured one by 4 percentage points in the median, but by 19 to 28 in copper, TiN and AuAl₂, and in an earlier test by 38 in VN."}, "notes": ["The spectrum is that of independent particles, without local fields or spin–orbit coupling. The free electrons' damping isn't calculated, but taken as 0.1 eV. The transitions between bands are smeared by 0.1 eV, and their lifetimes, which would smooth peaks and dips, are left out.", "A reflectance is a flat surface's at normal incidence, and the colour is that of its mirror reflection in daylight. They and ε are means over polarisations. The film is free-standing and has that mean ε, and the sunlight is AM1.5G. The sphere is far smaller than the wavelength, and a value for a range is a mean over photon energy.", "r²SCAN puts the filled d bands of Au too high, so any transitions from them begin too low, in a true metal by some tenths of an eV.", "The lowest plasmon is taken as the first energy at which ε₁ rises through zero with an ε₂ under 2, or under 5 if that zero is sharp."], "values": {"unscreened_plasma_energy_of_free_electrons_eV": 6.75, "least_unscreened_plasma_energy_over_polarisations_eV": 5.36, "polarisation_of_plasmon_and_onset": "in the direction in which the crystal conducts best", "lowest_plasmon_eV": null, "interband_onset_eV": null, "reflectance_percent": {"450 nm": 48, "550 nm": 52, "633 nm": 62, "650 nm": 66}, "permittivity_at_633_nm": {"ε1": -7.4, "ε2": 10}, "interband_ε2": {"0.5 eV": 71, "0.75 eV": 41, "1 eV": 26, "1.25 eV": 18, "1.5 eV": 13, "2 eV": 9.7, "3 eV": 10, "5 eV": 7.1}, "plasmonic_quality_−ε1/ε2_at_633_nm": 0.73, "colour_CIELAB": {"L*": 78, "a*": 4, "b*": 5, "C*": 7}, "sunlight_absorbed_by_an_opaque_piece_percent": 31, "daylight_through_a_10_nm_film_percent": 36, "width_of_hyperbolic_range_eV": 0.0, "absorption_of_a_small_sphere_in_water_um2_per_um3": {"400 to 700 nm": 23, "700 to 1350 nm": 3.5}, "mean_interband_ε2_from_800_to_2500_nm": 30}, "structure": {"cell": {"a": 9.387, "b": 3.842, "c": 6.242, "beta": 92.94}, "sites": [["Pd", "4i", 0.4026, 0, 0.3227], ["Au", "2a", 0, 0, 0], ["Au", "4i", 0.298, 0, 0.8489], ["Ga", "4i", 0.1272, 0, 0.4105]], "relaxed_in": "r²SCAN", "starting_structure": "a calculated one from the Alexandria database"}, "ground_state": {"method": "r²SCAN", "program": "dft", "energy_above_hull_meV_per_atom": 90, "magnetic_order": "none"}, "notes_on_the_results": {"notes": ["The free electrons' plasma energy is 6.75 eV (7.6 along b, 7.0 at 38° from c and 5.4 at 41° from a). The plasmon is given for light polarised in the direction in which the crystal conducts best. That polarisation's ε₁ first rises through zero at 10.19 eV, but with an ε₂ of 2.6 that is too damped to count as a plasmon. With such a loss a zero counts only if its width is under a fifth of its energy, and this one's width is 9.33 eV. That polarisation has no plasmon up to 24 eV.", "For light polarised in the direction in which the crystal conducts best, the ε₂ of the transitions between bands is already over 1 at 0.3 eV, the lowest energy that is looked at, so no onset is given.", "At 633 nm, depending on the polarisation, the reflectance runs from 61 to 65%, a contrast of 4 points.", "The absorption of a small sphere of it in water has no strong, clear peak between 0.5 and 5 eV, but rises to 63 μm² per μm³ by 5 eV. The sphere's plasmon needs ε₁ near −3.5 and a small ε₂.", "From 5.58 eV to 5.64 eV, ε₁ is negative for one polarisation and positive for another. But to count as hyperbolic it has to be larger in size than ε₂ in both, and no such range is 0.05 eV wide. Within that stretch it comes nearest at 5.60 eV, where ε is −1.2 + 6.6i along b and 0.01 + 6.4i nearly perpendicular to the bc plane."]}, "run_times": {"this_property": ["r²SCAN single point with independent-particle optics (7 atoms, 576 k-points, 106 bands, k·p interpolation between the k-points): 93 s on 4 vCPUs (AMD EPYC)."]}}